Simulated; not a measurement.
{"formula": "Co8Ga", "space_group": "I4/mmm", "property": "plasma frequency and Fermi velocity", "method": {"name": "r²SCAN", "program": "The DFT code and BoltzTraP2 26.3.1", "known_error": "In our tests on 28 metals, its plasma frequencies missed the measured ones by 13% in the median and were mostly too high, most of all in the magnets Fe and FeSn, at 1.7 and 2.6 times the measured."}, "notes": ["BoltzTraP2 interpolated the bands from 3458 irreducible k-points. The sums over the Fermi surface are at 300 K, without spin–orbit coupling. The plasma frequency is Drude's, unscreened. All electrons are taken to have one mean free path λ, which isn't calculated. Correlations that make electrons heavier are left out.", "These are the figures of the magnetic order that is given, and can change much with that order.", "The remaining notes are on the crystal's structure and ground state.", "r²SCAN puts the magnetic metals Cr, Fe and Co too low in energy beside many of their compounds, so one that has been made can seem unstable, most of all where that element is among its competing phases.", "r²SCAN can give a metal moments that are too large, or that the real one lacks, and can choose the wrong order."], "values": {"plasma_frequency_eV": 5.46, "rms_fermi_velocity_1e5_m_per_s": 4.74, "resistivity_times_mean_free_path_1e-16_ohm_m2": 10.3, "lowest_plasma_frequency_eV": 5.02, "highest_plasma_frequency_eV": 6.25, "resistivity_times_mean_free_path_along_best_axis_1e-16_ohm_m2": 6.57, "resistivity_times_mean_free_path_along_worst_axis_1e-16_ohm_m2": 14.3, "spin_polarisation_of_current_percent": 65}, "structure": {"cell": {"a": 7.51, "c": 3.543}, "sites": [["Co", "8h", 0.3279, 0.3279, 0], ["Co", "8i", 0.3391, 0, 0], ["Ga", "2a", 0, 0, 0]], "relaxed_in": "r²SCAN", "starting_structure": "a calculated one from the Alexandria database"}, "ground_state": {"method": "r²SCAN", "program": "dft", "energy_above_hull_meV_per_atom": 23, "magnetic_order": "ferromagnetic"}, "notes_on_the_results": {"notes": ["The plasma frequency is 5.02 eV in the ab plane and 6.25 along c, with a root mean square of 5.46.", "The resistivity times λ is 14.3 × 10⁻¹⁶ Ω m² in the ab plane and 6.57 along c, with a harmonic mean of 10.3.", "The mean plasma frequency is 4.95 eV for the majority spin and 2.29 eV for the minority spin, which add in squares. In these sums the two spins have 0.13 and 0.43 states per eV and atom, with root-mean-square velocities of 8.98 and 2.26 × 10⁵ m/s. With one relaxation time, the current's spin polarisation is 65%, in favour of the majority spin."]}, "run_times": {"this_property": ["r²SCAN single point with band energies, 19 runs (9 atoms, 1,029 k-points, spin-polarised): from 14 s (bands at 210 k-points) to 31 s (bands at 433 k-points) on 16 vCPUs (AMD EPYC), summing to 7.3 min.", "BoltzTraP2, band interpolation and Boltzmann transport, 4 runs (9 atoms, 17 bands): from 34 s (210 irreducible k-points) to 55 s (78 irreducible k-points) on 4 vCPUs (AMD EPYC), summing to 2.9 min.", "BoltzTraP2, band interpolation and Boltzmann transport (9 atoms, 17 bands, 3,458 irreducible k-points): 94 s on 32 vCPUs (AMD EPYC).", "Together these used 3.0 vCPU-hours."]}}